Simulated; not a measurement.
{"formula": "V3Sn", "space_group": "Pm-3n", "property": "relaxed structure and ground state", "method": {"name": "rev-vdW-DF2", "program": "VASP 6.6.1", "in_general": "The crystal is relaxed with density functional theory in VASP, a plane-wave PAW code, using rev-vdW-DF2, a nonlocal van der Waals functional, with spin. DFT starts from a learned potential's guess (PET-MAD or PET-OMat) where that lies near the starting structure, and from the starting structure too where the guess goes far. A few collinear magnetic orders are tried wherever a moment survives, and the relaxation keeps the starting symmetry unless such an order lowers it. All this is at 0 K, for perfectly ordered crystals, without zero-point energy, spin–orbit coupling or a Hubbard U. VASP gives the energies, forces and stresses, and our own optimiser moves the atoms and the cell, with the stress corrected for the finite cutoff."}, "structure": {"cell": {"a": 4.93}, "sites": [["V", "6c", 0.25, 0, 0.5], ["Sn", "2a", 0, 0, 0]], "relaxed_in": "rev-vdW-DF2", "starting_structure": "a measured one from the Crystallography Open Database", "before_relaxation": {"space_group": "Pm-3n", "cell": {"a": 4.97}, "sites": [["V", "6c", 0.25, 0, 0.5], ["Sn", "2a", 0, 0, 0]]}}, "values": {"volume_Å3_per_atom": 14.98, "density_g_per_cm3": 7.53, "formation_energy_eV_per_atom": -0.072, "band_gap_eV": 0.0, "magnetic_order": "none"}, "measured": ["Measured at an unlisted temperature: a = 4.970 Å (Kanematsu, Transactions of the Japan Institute of Metals, 1986; COD 1540204). The relaxed volume is 2.4% smaller."], "notes_on_the_results": {"notes": ["Relaxed V₃Sn: space group Pm-3n, 8 atoms in the primitive cell, 14.98 Å³ per atom, 7.53 g/cm³", "Neighbours: V has 10 V (2 at 2.47 and 8 at 3.02 Å) and 4 Sn at 2.76 Å. Sn has 12 V at 2.76 Å [icosahedron].", "Formation energy: −0.072 eV per atom, from bcc V (space group Im-3m) and grey Sn (space group Fd-3m).", "Magnetism: no moments. No lower state came from starting with parallel or opposed spins. The first, coarse run had moments, which died in the relaxation.", "Band gap (rev-vdW-DF2): none, so it is a metal. The density of states at the Fermi level, averaged over about 0.1 eV, is 1.77 per eV per atom."]}, "run_times": {"this_calculation": ["VASP, rev-vdW-DF2 single point, 8 runs (8 atoms): from 34 s (256 k-points, light settings) to 3.1 min (256 k-points, spin-polarised, light settings) on 16 vCPUs, summing to 12 min.", "VASP, rev-vdW-DF2 single point, 3 runs (16 atoms, 128 k-points, spin-polarised, light settings): 5.8 to 11 min each on 32 vCPUs (AMD EPYC), summing to 23 min.", "The learned potential PET-OMat, finite-difference Hessian to precondition DFT's relaxation, 2 runs (8 atoms): 8 to 10 s each on 4 vCPUs (AMD EPYC).", "VASP, rev-vdW-DF2 relaxation, 2 runs (8 atoms, 256 k-points, spin-polarised): 3.7 min (3 steps) and 5.4 min (2 steps) on 16 vCPUs (AMD EPYC).", "VASP, rev-vdW-DF2 single point with band energies (8 atoms, 500 k-points, bands at 44 k-points): 1.7 min on 16 vCPUs (AMD EPYC).", "Together these used 18 vCPU-hours."]}}